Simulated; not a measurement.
{"formula": "Sr2RhF8", "space_group": "C2/m", "property": "surface energy and band edges", "of": {"face": "(0 1 0)", "termination": "2 F, with Sr2RhF4 at 1.33 Å beneath it as cut"}, "method": {"name": "r²SCAN on a slab, with HSE06 for the band edges that are marked so", "program": "dft", "known_error": "Magnets with a gap are untested, and on ten faces of other crystals ionisation energies were on average 0.8 eV too low in r²SCAN and 0.4 eV off in HSE06, and up to 1.7 and 1.1 too low."}, "notes": ["The slab was started in the crystal's magnetic order, and no other was tried at the face.", "The band edges are the crystal's own, and leave out the face's states in the gap.", "The moments are sizes, for each element's outermost atoms, however deep those lie. Each is within a sphere whose radius is about 0.4 of its atom's shortest bond, so a change in that bond at the face changes the value by that alone.", "The cut breaks 9.0 Sr–F (2.52 Å) bonds per nm², for the two new faces together.", "The slab's atoms weren't shaken in DFT, so any distortion that orders the orbitals at the face may have been missed. In our tests with a U on six faces whose ions have a choice of orbitals, shaking lowered two surface energies, by 12 and 23%.", "The slab is bare and stoichiometric. A learned potential (PET-OMat) chose its cut and starting positions, from which r²SCAN relaxed it, with its middle held. A reconstruction may have been missed.", "The remaining notes are on the crystal's structure and ground state.", "r²SCAN can choose the wrong magnetic order, or give one to a crystal that really has none."], "caution": "The crystal's structure or ground state is in some doubt; see the notes after the results.", "values": {"surface_energy_J_per_m2": 0.28, "ionisation_energy_eV": 7.13, "electron_affinity_eV": 6.68, "ionisation_energy_hse06_eV": 8.7, "electron_affinity_hse06_eV": 6.4, "gap_at_face_eV": 0.15, "filled_surface_states_above_valence_top_eV": 0.3, "tensile_surface_stress_averaged_over_directions_N_per_m": 0.4, "outer_atoms_move_out_from_slab_middle_A": {"F": -0.09}, "moment_within_spheres_of_topmost_atoms_μB": {"Rh": 0.58}, "their_moment_within_spheres_in_the_crystal_μB": {"Rh": 0.56}}, "structure": {"cell": {"a": 10.079, "b": 7.609, "c": 4.692, "beta": 110.11}, "sites": [["Sr", "4i", 0.3386, 0, 0.6388], ["Rh", "2a", 0, 0, 0], ["F", "4i", 0.1143, 0, 0.758], ["F", "4i", 0.4088, 0, 0.1903], ["F", "8j", 0.1264, 0.1749, 0.2542]], "relaxed_in": "r²SCAN", "starting_structure": "a calculated one from the Alexandria database", "slab": {"atoms": 110, "thickness_A": 19.0, "surface_cell": {"a": 9.38, "b": 10.08, "gamma": 69.9}}}, "ground_state": {"method": "r²SCAN", "program": "dft", "energy_above_hull_meV_per_atom": 19, "magnetic_order": "antiferromagnetic"}, "notes_on_the_results": {"notes": ["The remaining notes are on the crystal's structure and ground state.", "Without a U, the gap in r²SCAN of a compound with moments on an open d shell can be several times too narrow.", "The ground state leaves out spin–orbit coupling, which is strong on Rh, and can change or remove the moments, and with them the order and any gap."]}, "run_times": {"this_property": ["The learned potential PET-OMat, first guess at the structure, which DFT may not use (22 atoms): 9 s on 4 vCPUs (AMD EPYC).", "The learned potential PET-OMat, screening and relaxations of candidate slabs, 3 runs (at most 96 atoms): from 95 s (1 face) to 6.3 min (12 faces) on 16 vCPUs (AMD EPYC), summing to 9.7 min.", "r²SCAN relaxation in a fixed cell, 6 runs (spin-polarised, cell with vacuum): from 57 s (66 atoms, 9 k-points, 5 steps) to 6.5 min (66 atoms, 12 k-points, 4 steps) on 16 vCPUs (AMD EPYC), summing to 16 min.", "r²SCAN single point, 12 runs (spin-polarised): from 12 s (22 atoms, 81 k-points) to 4.7 min (66 atoms, 15 k-points, cell with vacuum) on 16 vCPUs (AMD EPYC), summing to 16 min.", "r²SCAN single point with band energies, 4 runs (spin-polarised): from 10 s (22 atoms, 63 k-points, bands at 1 k-point) to 6.3 min (66 atoms, 15 k-points, bands at 17 k-points, cell with vacuum) on 16 vCPUs (AMD EPYC), summing to 16 min.", "r²SCAN single point with band energies (22 atoms, 30 k-points, bands at 1 k-point, spin-polarised): 15 s on 4 vCPUs (AMD EPYC).", "HSE06 single point with band energies (22 atoms, 30 k-points, bands at 3 k-points, spin-polarised): 41 s on 16 vCPUs (AMD EPYC).", "HSE06 single point, 3 runs (spin-polarised, cell with vacuum): from 3.1 min (44 atoms, 6 k-points) to 7.9 min (66 atoms, 6 k-points) on 16 vCPUs (AMD EPYC), summing to 16 min.", "Together these used 20 vCPU-hours.", "These runs were for 3 cuts of its faces together."]}}